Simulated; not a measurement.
{"material": "Fm-3m Rh(111) on Pm-3m LaCd(111)", "family": "joints between two conductors", "design": {"substrate": "LaCd", "film": "Rh", "fit": 1}, "method": "One abrupt interface between two stoichiometric slabs in vacuum, at 0 K, with the film strained to the substrate. Indices are on the axes of each space group's standard setting. Each crystal was relaxed beforehand in r²SCAN+rVV10 in VASP. The learned potential PET-MAD ranked its faces and endings, and with D3 chose the arrangement, and but for magnetic metals and some other magnets set the film's thinning and inner displacements and each slab's far face, which DFT holds as they are. r²SCAN+rVV10 in our DFT code (PAW, 480 eV, dipole correction) relaxed up to 6 Å on each side of the interface, and the same atoms of each slab alone, for up to three pairs of endings. The values are those of the pair with the highest work of separation less the cost of its two cuts, which is the potential's less what the bare slabs gain in DFT.", "check_against_measurements": {"summary": "The works were compared with published values for 30 pairs. The 6 pairs of solid elements, whose values rest on estimated surface energies, were 0.27 J/m² off (root mean square), but the 24 of a metal on a carbide, nitride or boride, mostly measured as liquid drops and then raised by 28% (the median by which the solid metals' calculated surface energies exceed their liquids' measured surface tensions), were 1.3 J/m² too high on average, and their differences hardly beat predicting none (1.15 against 1.26 J/m²). The work functions of 41 faces, nearly all of elements, were 0.31 eV off, and 0.11 eV too low on average. Works between other compounds, and the distance, are unchecked. About a fifth of the library was added after this comparison: most of its magnets, ordered alloys and semimetals, every crystal of over 24 atoms, and those with Pr, Nd or a noble gas.", "properties": {"work of separation": {"bar": "missed, with an error in a change of 1.18 J/m², against a bar of 0.45 and 1.44 for predicting no change", "least_change_taken_as_resolved": "1.45 J/m²"}, "contact potential": {"bar": "missed, with an error in a change of 0.41 eV, against a bar of 0.30 and 0.82 for predicting no change", "least_change_taken_as_resolved": "0.45 eV"}}}, "warnings": ["Nothing tests whether the two crystals would react, or whether this interface could be grown. Other faces, endings or oxygen contents can give very different values."], "substrate": {"formula": "LaCd", "space_group": "Pm-3m", "lattice_lengths_A": [3.905, 3.905, 3.905], "face": "(111)", "cells_in_the_ending": 1, "outer_planes_before_relaxing": "La, Cd at 1.1 Å, La at 2.3 Å", "bare_work_function_eV": 2.48}, "film": {"formula": "Rh", "space_group": "Fm-3m", "lattice_lengths_A": [3.795, 3.795, 3.795], "face": "(111)", "cells_in_the_ending": 1, "outer_planes_before_relaxing": "Rh, Rh at 2.2 Å", "note": "The lattice lengths are the unstrained crystal's, and the bare levels the strained film's.", "bare_work_function_eV": 5.15}, "fit": "4 cells of Rh(111) on 1 of LaCd(111), with [1-10] along [10-1], in 26.4 Å² and 36 atoms; the film is strained by +2.9% and +2.9% in the plane and −1.4% along its normal", "values": {"work_of_separation_J_per_m2": 3.66, "shortest_distance_across_A": 2.61, "contact_potential_eV": 2.66}, "standard_errors": {}, "definitions": {"work_of_separation_J_per_m2": "The energy to part the interface into two relaxed slabs, with the film still strained.", "shortest_distance_across_A": "The shortest distance between an atom of the substrate and one of the film.", "contact_potential_eV": "The film's work function less the substrate's, on the bare faces that join."}, "search": ["the learned potential PET-MAD, with D3's dispersion, relaxed 32 placings of 2 pairs of endings, and has a work of separation of 3.79 J/m² for this one", "LaCd ends, before relaxing and in one cell of its face, in La, Cd at 1.1 Å, La at 2.3 Å"], "other_endings": ["in the same DFT with LaCd ending in Cd, La at 1.1 Å, Cd at 2.3 Å, which ranks 0.29 J/m² behind: contact potential +1.58 eV and work of separation 3.38 J/m² (its joined cell's furthest atom, of Cd, moved 0.52 Å)"], "bonding": "shortest distance across 2.61 Å (Rh–La, the film's atom first); contacts within 1.17 times their covalent radii and 0.7 Å of both atoms' shortest: Rh–La 15.1 per nm² at 2.61–2.63 Å, Rh–Cd 11.4 per nm² at 2.79 Å", "structure": {"cell_A": [[5.523, 0.0, 0.0], [-2.761, 4.783, 0.0], [0.0, 0.0, 38.4]], "symbols": "Cd La Cd La Cd La Cd La Cd La Cd La Rh Rh Rh Rh Rh Rh Rh Rh Rh Rh Rh Rh Rh Rh Rh Rh Rh Rh Rh Rh Rh Rh Rh Rh", "substrate_atoms": 12, "positions_from_the_learned_potential_A": [[0.0, 3.18, 7.16], [2.76, 1.59, 8.04], [2.76, 4.78, 8.95], [-0.01, 3.19, 10.3], [2.76, 1.6, 11.36], [0.0, -0.0, 12.47], [0.0, 3.19, 13.6], [2.76, 1.59, 14.94], [0.01, 0.0, 15.52], [-0.01, 3.18, 17.58], [2.75, 1.59, 18.25], [2.75, 4.78, 18.58], [1.37, 3.98, 31.24], [2.75, 4.78, 29.14], [4.13, 0.8, 27.01], [1.37, 3.99, 24.85], [5.51, 0.0, 22.72], [4.09, 0.82, 20.58], [-1.39, 3.98, 31.24], [-0.01, 4.78, 29.14], [1.37, 0.8, 27.01], [-1.39, 3.99, 24.85], [-0.01, 4.76, 22.71], [1.41, 0.82, 20.58], [2.75, 1.59, 31.24], [4.13, 2.39, 29.14], [2.75, 3.19, 27.01], [2.75, 1.59, 24.83], [-1.37, 2.41, 22.72], [2.75, 3.13, 20.59], [-0.01, 1.59, 31.24], [1.37, 2.39, 29.14], [-0.01, 3.19, 27.01], [-0.01, 1.6, 24.85], [1.34, 2.41, 22.72], [-0.01, 3.19, 20.24]], "relaxed_positions_A": [[0.0, 3.18, 7.16], [2.76, 1.59, 8.04], [2.76, 4.78, 8.95], [-0.01, 3.19, 10.3], [2.76, 1.6, 11.36], [0.0, 0.0, 12.47], [0.0, 3.19, 13.6], [2.76, 1.6, 14.9], [-0.01, 0.0, 15.55], [-0.01, 3.19, 17.33], [2.75, 1.6, 18.37], [2.75, 4.79, 18.68], [1.38, 3.98, 31.34], [2.76, 4.77, 29.25], [4.14, 0.79, 27.11], [1.38, 3.98, 24.96], [5.53, -0.01, 22.82], [4.08, 0.83, 20.7], [-1.38, 3.98, 31.34], [-0.0, 4.77, 29.25], [1.38, 0.79, 27.11], [-1.39, 3.99, 24.96], [0.0, 4.74, 22.81], [1.42, 0.83, 20.7], [2.76, 1.58, 31.34], [4.14, 2.38, 29.25], [2.76, 3.18, 27.11], [2.76, 1.59, 24.95], [-1.34, 2.4, 22.81], [2.75, 3.14, 20.7], [0.0, 1.58, 31.34], [1.38, 2.38, 29.25], [0.0, 3.18, 27.11], [-0.01, 1.59, 24.96], [1.35, 2.4, 22.81], [-0.01, 3.19, 19.96]], "largest_force_eV_per_A": 0.017}, "run_times": ["structure search with the learned potential PET-MAD and D3 (36 atoms): 94 s on 16 vCPUs (AMD EPYC).", "r²SCAN+rVV10 relaxation of a slab in our DFT code, 5 runs (12 to 36 atoms): 18 to 208 s each on 16 vCPUs (AMD EPYC, Intel Xeon).", "r²SCAN+rVV10 single point of a slab in our DFT code, 5 runs (12 to 36 atoms): 22 to 85 s each on 16 vCPUs (AMD EPYC, Intel Xeon)."]}